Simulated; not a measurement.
{"formula": "K4U3MoO12", "space_group": "I4/mmm", "property": "phonon spectrum", "method": {"name": "harmonic phonons by finite displacements in r²SCAN+U", "program": "The DFT code for the forces and phonopy 4.13 for the interpolation, with our own scripts for the force constants and sums", "known_error": "In our tests of r²SCAN on magnetic insulators, mostly with a U, the highest optical frequency at Γ, without any longitudinal shift, was typically 1% from the measured one and at worst 35% (17 crystals), and the entropy, which lacks the spins' part, up to 22% too low (4)."}, "notes": ["The force constants are from frozen waves at 4 distinct wavevectors, on a superlattice that is at least 14 Å across.", "The sums over the modes are given whether or not the crystal survives to each temperature, and leave out anharmonicity, thermal expansion and the spins' part.", "An instability between the calculated wavevectors could be missed, as could a weak one to a uniform strain.", "The Debye temperature is that of a Debye spectrum with the same mean frequency, and can lie far from the usual one, which rests on the sound waves.", "The dispersion's lines are in the reciprocal axes of the conventional cell, and run from Γ up to the wave that doubles the primitive cell. A point with * is interpolated, which is least sure for the lowest branches, and can make a real mode imaginary. Without the LO–TO splitting, its longitudinal modes may be too low at ζ = 0, and any interpolated point is less sure.", "Wavevectors q are in the reciprocal axes of the conventional cell.", "The vibrations are calculated without spin–orbit coupling, which can shift them with such heavy atoms.", "The remaining notes are on the crystal's structure and ground state.", "The ground state's moments on uranium are the spins alone, without the orbital moments that spin–orbit coupling brings. The real moments on uranium, and their order, may be quite different, or they may vanish.", "The gap in r²SCAN+U may be too narrow, but a U on Mo or W can also open a gap in a crystal that is really a metal.", "r²SCAN+U can choose the wrong magnetic order, or give one to a crystal that really has none.", "With a U, an order of the d orbitals can distort a crystal far more than it really does."], "caution": "Some of these results are doubtful; see the notes after them.", "structure": {"cell": {"a": 8.465, "c": 8.477}, "sites": [["K", "8f", 0.25, 0.25, 0.25], ["U", "2a", 0, 0, 0], ["U", "4c", 0, 0.5, 0], ["Mo", "2b", 0, 0, 0.5], ["O", "4d", 0, 0.5, 0.25], ["O", "4e", 0, 0, 0.2445], ["O", "8i", 0.2568, 0, 0], ["O", "8j", 0.2421, 0.5, 0]], "relaxed_in": "r²SCAN+U (U = 1 eV on uranium and 2.7 eV on Mo)", "starting_structure": "a calculated one from the Alexandria database"}, "values": {"has_imaginary_modes": false, "highest_frequency_cm-1": 831, "optical_frequencies_at_gamma_cm-1": [48, 48, 48, 96, 96, 96, 97, 114, 114, 117, 129, 129, 129, 130, 130, 139, 139, 140, 182, 182, 187, 191, 192, 192, 193, 217, 217, 222, 222, 224, 252, 252, 252, 258, 258, 272, 283, 283, 293, 304, 304, 307, 313, 343, 343, 346, 422, 432, 477, 506, 507, 507, 530, 530, 657, 800, 801], "frequencies_at_zone_boundary_cm-1": {"q = (0, 0, 1)": [39, 39, 40, 76, 76, 77, 84, 84, 85, 102, 103, 103, 119, 130, 130, 131, 138, 138, 138, 148, 156, 167, 167, 171, 191, 214, 214, 216, 216, 224, 227, 227, 228, 243, 252, 252, 253, 253, 263, 263, 265, 273, 325, 325, 329, 332, 332, 341, 395, 395, 481, 506, 512, 512, 531, 531, 620, 718, 723, 831], "q = (1/2, 0, 1/2)": [66, 76, 86, 90, 96, 102, 106, 111, 116, 121, 123, 124, 128, 130, 134, 134, 134, 135, 136, 139, 144, 144, 152, 154, 170, 174, 188, 191, 207, 213, 217, 219, 234, 240, 244, 250, 258, 266, 278, 285, 289, 303, 306, 309, 315, 334, 336, 340, 368, 400, 411, 444, 459, 510, 530, 541, 676, 747, 787, 808], "q = (1/2, 1/2, 0)": [67, 78, 86, 89, 96, 104, 106, 107, 111, 120, 125, 126, 127, 127, 133, 133, 134, 136, 136, 138, 144, 148, 152, 152, 170, 175, 186, 191, 192, 214, 224, 233, 235, 237, 251, 253, 253, 258, 271, 284, 284, 294, 302, 313, 319, 336, 339, 339, 354, 381, 398, 479, 487, 490, 505, 549, 680, 734, 800, 802]}, "dispersion_cm-1": {"(ζ, 0, 0)": {"ζ = 0": [0, 0, 0, 48, 48, 48, 96, 96, 96, 97, 114, 114, 117, 129, 129, 129, 129, 130, 139, 139, 140, 182, 182, 187, 191, 192, 192, 193, 217, 217, 222, 222, 224, 252, 252, 252, 258, 258, 272, 283, 283, 293, 304, 304, 307, 313, 343, 343, 346, 422, 432, 477, 506, 507, 507, 530, 530, 657, 800, 801], "ζ = 1/2*": [44, 57, 60, 84, 86, 100, 103, 104, 105, 106, 110, 115, 121, 126, 129, 129, 133, 134, 138, 139, 147, 150, 152, 165, 185, 186, 191, 212, 216, 221, 222, 224, 231, 243, 251, 253, 257, 261, 266, 275, 284, 284, 307, 313, 317, 333, 343, 346, 351, 380, 447, 479, 500, 506, 509, 532, 640, 700, 788, 810], "ζ = 1": [39, 39, 40, 76, 76, 77, 84, 84, 85, 102, 103, 103, 119, 130, 130, 131, 138, 138, 138, 148, 156, 167, 167, 171, 191, 214, 214, 216, 216, 224, 227, 227, 228, 243, 252, 252, 253, 253, 263, 263, 265, 273, 325, 325, 329, 332, 332, 341, 395, 395, 481, 506, 512, 512, 531, 531, 620, 718, 723, 831]}, "(ζ, ζ, 0)": {"ζ = 0": [0, 0, 0, 48, 48, 48, 96, 96, 96, 97, 114, 114, 117, 129, 129, 129, 129, 130, 139, 139, 140, 182, 182, 187, 191, 192, 192, 193, 217, 217, 222, 222, 224, 252, 252, 252, 258, 258, 272, 283, 283, 293, 304, 304, 307, 313, 343, 343, 346, 422, 432, 477, 506, 507, 507, 530, 530, 657, 800, 801], "ζ = 1/4*": [46, 57, 71, 75, 80, 85, 93, 99, 101, 107, 109, 120, 128, 129, 129, 129, 132, 133, 139, 142, 143, 154, 168, 171, 181, 181, 181, 202, 213, 216, 226, 230, 231, 241, 246, 253, 261, 263, 273, 280, 287, 293, 301, 307, 308, 340, 341, 341, 346, 398, 408, 478, 496, 506, 513, 531, 611, 692, 801, 802], "ζ = 1/2": [67, 78, 86, 89, 96, 104, 106, 107, 111, 120, 125, 126, 127, 127, 133, 133, 134, 136, 136, 138, 144, 148, 152, 152, 170, 175, 186, 191, 192, 214, 224, 233, 235, 237, 251, 253, 253, 258, 271, 284, 284, 294, 302, 313, 319, 336, 339, 339, 354, 381, 398, 479, 487, 490, 505, 549, 680, 734, 800, 802]}, "(0, 0, ζ)": {"ζ = 0": [0, 0, 0, 48, 48, 48, 96, 96, 96, 97, 114, 114, 117, 129, 129, 129, 129, 130, 139, 139, 140, 182, 182, 187, 191, 192, 192, 193, 217, 217, 222, 222, 224, 252, 252, 252, 258, 258, 272, 283, 283, 293, 304, 304, 307, 313, 343, 343, 346, 422, 432, 477, 506, 507, 507, 530, 530, 657, 800, 801], "ζ = 1/2*": [45, 50, 50, 89, 89, 100, 101, 102, 102, 104, 114, 114, 126, 128, 128, 130, 134, 139, 139, 144, 144, 148, 155, 164, 185, 185, 192, 198, 217, 217, 225, 235, 235, 243, 243, 252, 259, 259, 271, 286, 288, 288, 310, 310, 316, 337, 340, 340, 376, 376, 436, 471, 511, 511, 528, 528, 630, 694, 779, 823], "ζ = 1": [39, 39, 40, 76, 76, 77, 84, 84, 85, 102, 103, 103, 119, 130, 130, 131, 138, 138, 138, 148, 156, 167, 167, 171, 191, 214, 214, 216, 216, 224, 227, 227, 228, 243, 252, 252, 253, 253, 263, 263, 265, 273, 325, 325, 329, 332, 332, 341, 395, 395, 481, 506, 512, 512, 531, 531, 620, 718, 723, 831]}}, "density_of_states": {"bin_width_cm-1": 50, "percent_of_modes": [1, 11, 23, 11, 13, 11, 11, 3, 2, 3, 5, 0, 0, 1, 1, 2, 2]}, "mean_frequency_cm-1": 261, "mean_frequency_by_element_cm-1": {"K": 128, "U": 173, "Mo": 195, "O": 333}, "debye_temperature_of_the_mean_frequency_K": 501, "widest_gap_cm-1": 0, "zero_point_energy_meV_per_atom": 48.5, "vibrational_free_energy_meV_per_atom": {"50 K": 48, "100 K": 46, "200 K": 32, "298 K": 9, "600 K": -101, "1000 K": -303}, "vibrational_entropy_J_per_K_mol_atoms": {"50 K": 2.0, "100 K": 7.7, "200 K": 18.3, "298 K": 26.3, "600 K": 42.3, "1000 K": 54.6}, "isochoric_heat_capacity_J_per_K_mol_atoms": {"50 K": 4.8, "100 K": 11.8, "200 K": 18.6, "298 K": 21.3, "600 K": 23.8, "1000 K": 24.5}, "isochoric_specific_heat_at_298_K_J_per_g_K": 0.368, "mean_on_site_force_constant_N_per_m": {"K": 40, "U": 593, "Mo": 244, "O": 137}, "rms_displacement_along_one_axis_at_298_K_Å": {"K": 0.116, "U": 0.051, "Mo": 0.059, "O": 0.115}, "rms_displacement_along_one_axis_at_0_K_Å": {"K": 0.06, "U": 0.024, "Mo": 0.032, "O": 0.067}, "rms_displacement_by_axis_at_298_K_Å": {"K": {"c": 0.115, "perpendicular to c": 0.116}, "U": {"c": 0.05, "perpendicular to c": 0.052}, "Mo": {"c": 0.057, "perpendicular to c": 0.06}, "O": {"c": 0.114, "perpendicular to c": 0.115}}}, "ground_state": {"method": "r²SCAN+U", "program": "dft", "energy_above_hull_meV_per_atom": 76, "magnetic_order": "ferromagnetic", "kind_of_order_is_decided_in_this_method": false}, "notes_on_the_results": {"notes": ["No Born charges could be had, so the LO–TO splitting is left out near Γ, and the top of each band of modes may be too low. So may the highest frequency, and any gap between the bands may be too wide or not be real.", "The zone's boundary is listed only where a wave doubles the cell. The softest mode there has 100% of its kinetic energy on O. O moves furthest.", "The spectrum has no gap wider than 6 cm⁻¹.", "The forces are those of its calculated ferromagnetic order at 0 K.", "Its d or f orbitals are ordered, and how its modes split depends on which of their states the search found.", "The remaining notes are on the crystal's structure and ground state.", "The crystal's relaxation began in space group Im-3m with 20 atoms in the primitive cell, and didn't keep that symmetry.", "The magnetic order is undecided, since the lowest states are too close to rank with confidence."]}, "run_times": {"this_property": ["r²SCAN+U single point, 53 runs (spin-polarised): from 38 s (20 atoms, 128 k-points) to 11 min (40 atoms, 64 k-points) on 16 vCPUs, summing to 4.0 h.", "PBEsol+U single point, 3 runs (20 atoms, 3×3×3 k-mesh, spin-polarised): from 29 s to 42 s (both of those: light settings) on 4 vCPUs (Intel Xeon), summing to 1.7 min.", "PBEsol+U single point (20 atoms, 7×7×7 k-mesh, spin-polarised): 43 s on 16 vCPUs (Intel Xeon).", "PBEsol+U search for the lowest filling of the orbitals, 2 runs (20 atoms, 2×2×2 k-mesh, spin-polarised, light settings): 17 s to 14 min each on 4 vCPUs (Intel Xeon).", "PBEsol+U relaxation (20 atoms, 5×5×5 k-mesh, spin-polarised, 8 steps): 70 s on 16 vCPUs (AMD EPYC).", "PBEsol+U single point with band energies, 2 runs (20 atoms, 7×7×7 k-mesh, spin-polarised): 41 s (bands at 99 k-points) and 48 s (bands at 29 k-points) on 16 vCPUs.", "phonopy, phonon spectrum and thermal properties from given force constants (20 atoms): 2 s on 4 vCPUs (AMD EPYC).", "phonopy, phonon density of states from given force constants (20 atoms): 2 s on 4 vCPUs (AMD EPYC).", "phonopy, phonon dispersion from given force constants (20 atoms): 2 s on 4 vCPUs (AMD EPYC).", "Together these used 66 vCPU-hours."]}}